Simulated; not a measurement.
{"formula": "Ti3Bi", "space_group": "Pm-3n", "property": "magnetic ordering temperature, exchange couplings and magnons", "method": {"name": "r²SCAN linear response, with a classical Monte Carlo", "program": "The DFT code and UppASD 6.0.2"}, "notes": ["The spins are turned slightly, with all the electrons free to relax, and the energy is mapped on E = −Σ J e·e over pairs of unit vectors, so a positive J favours parallel spins.", "The Curie–Weiss temperature is much rougher than an ordering temperature, and can have the wrong sign where couplings compete.", "A coupling's neighbours are the number of such pairs that an atom of its first site has, on average.", "The values leave out spin–orbit coupling.", "The remaining notes are on the crystal's structure and ground state.", "r²SCAN can give a metal moments that are too large, or that the real one lacks, and can choose the wrong order."], "caution": "Some of these results are doubtful; see the notes after them.", "structure": {"cell": {"a": 5.312}, "sites": [["Ti", "6c", 0.25, 0, 0.5], ["Bi", "2a", 0, 0, 0]], "relaxed_in": "r²SCAN", "starting_structure": "a calculated one from the Alexandria database"}, "values": {"curie_temperature_K": 191, "mean_field_temperature_K": 232, "curie_weiss_temperature_K": 232, "model_keeps_the_order": true, "magnon_bandwidth_meV": 246, "spin_wave_stiffness_meV_Å2": 305, "exchange_stiffness_pJ_per_m": 4.3, "mean_spins_with_what_they_induce_μB": {"Ti": 0.88}, "chief_couplings": [{"pair": "Ti–Ti", "distance_Å": 2.66, "neighbours": 2, "J_meV": -6.57}, {"pair": "Ti–Ti", "distance_Å": 3.25, "neighbours": 8, "J_meV": 3.29}, {"pair": "Ti–Ti", "distance_Å": 4.97, "neighbours": 16, "J_meV": 2.57}, {"pair": "Ti–Ti", "distance_Å": 5.31, "neighbours": 2, "J_meV": -5.59}, {"pair": "Ti–Ti", "distance_Å": 5.31, "neighbours": 4, "J_meV": -0.08}, {"pair": "Ti–Ti", "distance_Å": 5.94, "neighbours": 4, "J_meV": 1.48}, {"pair": "Ti–Ti", "distance_Å": 5.94, "neighbours": 4, "J_meV": 0.68}, {"pair": "Ti–Ti", "distance_Å": 6.23, "neighbours": 8, "J_meV": 1.57}, {"pair": "Ti–Ti", "distance_Å": 7.97, "neighbours": 2, "J_meV": 4.85}, {"pair": "Ti–Ti", "distance_Å": 7.97, "neighbours": 8, "J_meV": 0.18}]}, "ground_state": {"method": "r²SCAN", "program": "dft", "energy_above_hull_meV_per_atom": 2, "magnetic_order": "ferromagnetic"}, "notes_on_the_results": {"notes": ["In this calculation it is a metal. The moment on Bi (0.16 μB) counts as induced, and not as a spin. Induced moments are by Hirshfeld's partitioning.", "All of one atom's couplings add up to: Ti +60.0 meV. The model fades them out between 12 and 24 Å, and each sum is of the faded ones, though the chief couplings are given whole.", "In the model this order is stable against every small turn, so no spiral, canting or other order lies lower.", "Moments this small change their size as they turn, which the model leaves out, so the temperatures may be wrong by a factor of two or more. Couplings that oppose this order cancel 47% of those that favour it. The Monte Carlo's figure is sensitive to errors in that share.", "The magnons are from linear spin-wave theory without anisotropy. The higher magnons would be broadened by the electrons' spin flips. The model holds these small moments at a fixed size, so its magnons may be far off.", "The response is on a k-mesh of 686 points, with a smearing of 0.1 eV.", "A metal's distant couplings converge slowly. In our test on 142 metals of up to 16 atoms, by the force theorem, a k-mesh 1.5 times as fine, with the couplings faded out by 36 Å, changed the mean-field temperature by a median 1%. It changed those stiffnesses and magnon speeds that we would give as values by a median 3%, and one in ten by over 14%, and it reversed the order's stability against small turns in 9 of the metals."]}, "run_times": {"this_property": ["r²SCAN single point (8 atoms, 5×5×5 k-mesh, spin-polarised, light settings): 7 s on 4 vCPUs (AMD EPYC).", "r²SCAN single point with exchange couplings (8 atoms, 686 k-points, spin-polarised): 8.3 min on 16 vCPUs (Intel Xeon).", "UppASD, classical Heisenberg Monte Carlo temperature scan with the model's ground state and spin waves (6 spins and 7,074 couplings per cell, supercells of some thousands of spins): 8.0 min on 4 vCPUs (AMD EPYC).", "Together these used 2.8 vCPU-hours."]}}